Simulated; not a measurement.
{"formula": "PrAs", "space_group": "Fm-3m", "property": "relaxed structure and ground state", "method": {"name": "rVV10", "program": "VASP 6.6.1", "in_general": "The crystal is relaxed with density functional theory in VASP, a plane-wave PAW code, using rVV10, a nonlocal van der Waals functional, with spin. DFT starts from a learned potential's guess (PET-MAD or PET-OMat) where that lies near the starting structure, and from the starting structure too where the guess goes far. A few collinear magnetic orders are tried wherever a moment survives, and the relaxation keeps the starting symmetry unless such an order lowers it. All this is at 0 K, for perfectly ordered crystals, without zero-point energy, spin–orbit coupling or a Hubbard U. VASP gives the energies, forces and stresses, and our own optimiser moves the atoms and the cell, with the stress corrected for the finite cutoff.", "caveats": ["Holding 4f in the core can leave false steps in formation energy against La and Lu, which keep it in the valence. We haven't measured them in rVV10. A frozen 4f shell overstates the lanthanides' contraction. In our r²SCAN tests against measured cells, insulators' volumes were typically 2% too large with Pr or Nd and 1 to 2% too small with Dy to Tm, against 0.5% too large with Y, La or Lu.", "Our PAW files hold the 4f electrons of Pr in the core, as those of a trivalent ion, so its 4f moments and levels are left out unless a method treats that shell by name."]}, "notes": ["Pr is calculated as trivalent, with its 4f electrons held in the core, so their moment and levels are left out.", "Holding 4f in the core can leave false steps in formation energy against La and Lu, which keep it in the valence. We haven't measured them in rVV10. A frozen 4f shell overstates the lanthanides' contraction. In our r²SCAN tests against measured cells, insulators' volumes were typically 2% too large with Pr or Nd and 1 to 2% too small with Dy to Tm, against 0.5% too large with Y, La or Lu."], "values": {"volume_Å3_per_atom": 28.78, "density_g_per_cm3": 6.23, "formation_energy_eV_per_atom": -1.48, "band_gap_eV": 0.0, "magnetic_order_without_4f_moments": "none"}, "structure": {"cell": {"a": 6.129}, "sites": [["Pr", "4a", 0, 0, 0], ["As", "4b", 0.5, 0.5, 0.5]], "relaxed_in": "rVV10", "starting_structure": "a measured one from the Crystallography Open Database", "before_relaxation": {"space_group": "Fm-3m", "cell": {"a": 5.997}, "sites": [["Pr", "4a", 0, 0, 0], ["As", "4b", 0.5, 0.5, 0.5]]}}, "measured": ["Measured at an unlisted temperature: a = 5.997 Å (Wyckoff, Crystal Structures, volume 1, 1963; COD 9008698). The relaxed volume is 6.8% larger."], "notes_on_the_results": {"notes": ["Relaxed PrAs: space group Fm-3m, 2 atoms in the primitive cell, 28.78 Å³ per atom, 6.23 g/cm³", "Neighbours: Pr has 6 As at 3.06 Å [PrAs₆ octahedron]. As has 6 Pr at 3.06 Å.", "Formation energy: −1.480 eV per atom, from double hcp Pr (space group P6_3/mmc) and grey As (space group R-3m).", "Magnetism: no moments. No lower state came from starting with parallel spins. Pr's 4f moment is left out, since its 4f electrons are held in the core.", "Band gap (rVV10): none, so it is a metal. Its electrons could fill whole bands, but these overlap the next by at least 0.70 eV. The density of states at the Fermi level, averaged over about 0.1 eV, is 0.11 per eV per atom."]}, "run_times": {"this_calculation": ["VASP, rVV10 single point, 3 runs (2 atoms, light settings): from 11 s (9×9×9 k-mesh) to 20 s (9×9×9 k-mesh, spin-polarised) on 16 vCPUs, summing to 45 s.", "The learned potential PET-OMat, finite-difference Hessian to precondition DFT's relaxation, 2 runs (2 atoms): 12 to 13 s each on 4 vCPUs (AMD EPYC).", "VASP, rVV10 relaxation, 2 runs (2 atoms, 3 steps): 33 s (9×9×9 k-mesh) and 57 s (12×12×12 k-mesh) on 16 vCPUs (AMD EPYC).", "VASP, rVV10 single point with band energies (2 atoms, 9×9×9 k-mesh, bands at 72 k-points): 24 s on 16 vCPUs (AMD EPYC).", "Together these used 44 vCPU-minutes."]}}